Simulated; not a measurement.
{"formula": "KHg3F7", "space_group": "C2/m", "property": "effective masses", "method": {"name": "r²SCAN without spin–orbit coupling or phonons, as the bare bands' conductivity masses, averaged over each edge's carriers at 300 K", "program": "The DFT code and BoltzTraP2 26.3.1"}, "notes": ["A carrier's mass is the harmonic mean over directions.", "The distance to the next band is the least at one k-point, among the states within 0.1 eV of the edge.", "Spin–orbit coupling on its heavy atoms can change the masses markedly.", "Coordinates of k are in the reciprocal axes of the conventional cell.", "The remaining notes are on the crystal's structure and ground state.", "The gap of a halide in r²SCAN is typically 25 to 35% too narrow, by our tests.", "With spin–orbit coupling a gap in r²SCAN is usually too narrow, so it needn't be nearer the real one than the gap without."], "caution": "Some of these results are doubtful; see the notes after them.", "values": {"electron_mass_mₑ": 0.44, "electron_masses_by_direction_mₑ": {"along b": 0.39, "at 9° from [10−1]": 0.46, "at 4° from [101]": 0.48}, "electron_density_of_states_mass_mₑ": 0.43, "effective_density_of_conduction_states_at_300_K_per_cm3": 7.2e+18, "conduction_bottom_at": "Γ", "distance_to_the_next_conduction_band_eV": 3.66, "hole_mass_mₑ": 3.9, "hole_masses_by_direction_mₑ": {"at 5° from [101]": 2.1, "along b": 5.0, "at 8° from [10−1]": 10}, "hole_density_of_states_mass_mₑ": 7.4, "effective_density_of_valence_states_at_300_K_per_cm3": 5e+20, "valence_top_at": "zone-boundary point k = (1, 0, −0.5)", "distance_to_the_next_valence_band_eV": 0.19}, "structure": {"cell": {"a": 7.664, "b": 8.329, "c": 6.245, "beta": 117.26}, "sites": [["K", "2a", 0, 0, 0], ["Hg", "2b", 0, 0.5, 0], ["Hg", "4h", 0, 0.2686, 0.5], ["F", "2c", 0, 0, 0.5], ["F", "4i", 0.3711, 0, 0.2609], ["F", "8j", 0.1549, 0.2805, 0.2454]], "relaxed_in": "r²SCAN", "starting_structure": "a calculated one from the Alexandria database"}, "ground_state": {"method": "r²SCAN", "program": "dft", "energy_above_hull_meV_per_atom": 29, "magnetic_order": "none"}, "notes_on_the_results": {"notes": ["The gap of these bands, 1.66 eV, is well under HSE06's with spin–orbit coupling, 2.80, so their edges may be other states than the real ones, or have other shapes."], "on_the_method": {"known_error": "We have no test on bands as narrow as its holes', whose masses depend strongly on the functional, and whose real carriers often hop as small polarons."}}, "run_times": {"this_property": ["r²SCAN single point with band energies (11 atoms, 48 k-points, bands at 97 k-points): 20 s on 4 vCPUs (Intel Xeon).", "r²SCAN single point with band energies, 4 runs (11 atoms, 48 k-points): from 10 s (bands at 293 k-points) to 13 s (bands at 320 k-points) on 16 vCPUs (Intel Xeon), summing to 46 s.", "BoltzTraP2, band interpolation and Boltzmann transport (11 atoms, 4 bands, 607 irreducible k-points): 8 s on 4 vCPUs (AMD EPYC).", "Together these used 14 vCPU-minutes."]}}